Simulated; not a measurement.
{"formula": "GdMoO4Cl", "space_group": "C2/m", "property": "Bader charges", "method": {"name": "r²SCAN, with Bader's analysis of the density", "program": "our DFT code", "known_error": "In our tests on over 100 crystals, our DFT code's and VASP's mean charges of an element differed by 0.01 e in the median, and by about 0.3 e at most, in perchlorates, where our DFT code's match a calculation with all the electrons."}, "notes": ["Sites are numbered by element in the order of the structure's list, and are given only where an element's atoms differ by 0.05 e or more.", "A Bader charge is not an oxidation state: in a salt it's usually smaller, and in an alloy it also counts how the atoms share the space.", "Our own script averages the atoms' charges, and gives any maximum of the density on a bond between two like atoms of a non-metal or metalloid to those atoms.", "The remaining notes are on the crystal's structure and ground state.", "In a wide-gap oxide of Ti, V, Nb, Ta, Mo or W, the gap in r²SCAN is typically 0 to 15% below the measured edge of absorption, by our tests.", "r²SCAN can choose the wrong magnetic order, or give one to a crystal that really has none."], "caution": "The crystal's structure or ground state is in some doubt; see the notes after the results.", "structure": {"cell": {"a": 10.321, "b": 7.327, "c": 6.891, "beta": 107.05}, "sites": [["Gd", "4i", 0.2225, 0, 0.113], ["Mo", "4i", 0.3627, 0, 0.7324], ["O", "4i", 0.2951, 0, 0.4693], ["O", "4i", 0.4602, 0, 0.203], ["O", "8j", 0.1978, 0.3124, 0.1526], ["Cl", "4i", 0.0105, 0, 0.7632]], "relaxed_in": "r²SCAN", "starting_structure": "a calculated one from the Materials Project"}, "values": {"mean_charges_e": {"Gd": 2.25, "Mo": 2.77, "O": -1.07, "Cl": -0.73}, "charges_of_unlike_sites_e": {"O1": -1.02, "O2": -1.04, "O3": -1.11}, "mean_basin_volumes_Å3": {"Gd": 14.5, "Mo": 11.0, "O": 16.4, "Cl": 31.3}}, "ground_state": {"method": "r²SCAN", "program": "our DFT code", "energy_above_hull_meV_per_atom": 0, "magnetic_order": "antiferromagnetic", "kind_of_order_is_decided_in_this_method": false}, "notes_on_the_results": {"notes": ["The remaining notes are on the crystal's structure and ground state.", "The magnetic order is undecided, since the lowest states are too close to rank with confidence.", "The gap depends on the order: in r²SCAN and on the same k-points, another state, with a net moment of 7.0 μB per formula unit, has a gap that is 0.07 eV narrower."]}, "run_times": {"this_property": ["Our DFT code, r²SCAN single point with Bader charges (14 atoms, 180 k-points, spin-polarised): 46 s on 16 vCPUs (AMD EPYC)."]}}